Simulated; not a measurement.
{"formula": "Sr2Zn2Sb3", "space_group": "C2/m", "property": "core-level shift in X-ray photoemission", "of": {"line": "Sb 3d", "reference": "antimony, in space group 166"}, "method": {"name": "r²SCAN without spin–orbit coupling, with a core electron taken out of one atom in a supercell of 42 atoms, and the valence electrons relaxed (ΔSCF). Our own script subtracts the reference crystal's result", "program": "VASP 6.6.1, with our DFT code and pydefect 0.10.1 for a charged supercell's images", "known_error": "In our tests on 31 lines of mostly covalent crystals with a gap and no oxygen or halogen, it missed the measured shifts by 0.3 eV on average, usually too high, and by about 0.9 in diamond, AlN and ZnS, while in ionic oxides most shifts were about 1 eV too high."}, "notes": ["The hole leaves the supercell charged. The screening part includes a correction of +0.13 eV for its periodic images, with the electrons' permittivity of 12.9 to 16.6 that our DFT code gives in r²SCAN.", "Counted from the valence band's top, as the known error's measurements of such crystals are too, a shift tells as much of that top as of the atom's charge. Counted from the Fermi level, as most spectra are, the line would lie higher by up to that top's real distance from the conduction band. The top is r²SCAN's, whose error differs between kinds of state, so a small shift between two crystals with unlike tops may be the functional's.", "If the valence band's top is mainly of the p states of Sb, spin–orbit coupling would raise it, and the shift with it, by tenths of an eV.", "The sites of Sb are numbered as the structure lists them, and a value without a site is the mean over its atoms.", "A positive shift is a higher binding energy than the reference's. The initial-state part is from the level's depth in the ground state, and the screening part is positive where the hole is screened less well than in the reference. Satellites, vibrations and surfaces are left out.", "The level's depth is from the crystal's own cell, and the screening part from two runs of the supercell with the same settings, with the hole and without. There the hole's atom is a species of its own, and the others may have softer PAW files.", "The reference was calculated at its measured structure.", "The remaining notes are on the crystal's structure and ground state.", "The ground state's two gaps alone don't show whether spin–orbit coupling has inverted the bands."], "caution": "The crystal's structure or ground state is in some doubt; see the notes after the results.", "values": {"binding_energy_from_the_valence_band_top_eV": 527.63, "binding_energy_shift_eV": -0.57, "initial_state_part_eV": -0.93, "screening_part_eV": 0.36, "binding_energy_from_the_valence_band_top_by_site_eV": {"Sb1": 527.7, "Sb2": 527.41, "Sb3": 527.77}, "binding_energy_shift_by_site_eV": {"Sb1": -0.5, "Sb2": -0.79, "Sb3": -0.43}, "initial_state_part_by_site_eV": {"Sb1": -0.85, "Sb2": -1.15, "Sb3": -0.8}, "screening_part_by_site_eV": {"Sb1": 0.36, "Sb2": 0.36, "Sb3": 0.37}, "counted_from": "the valence band's top", "reference_counted_from": "the Fermi level"}, "structure": {"cell": {"a": 17.222, "b": 4.567, "c": 12.651, "beta": 126.65}, "sites": [["Sr", "4i", 0.1003, 0, 0.4426], ["Sr", "4i", 0.2384, 0, 0.8426], ["Zn", "4i", 0.0924, 0, 0.154], ["Zn", "4i", 0.4611, 0, 0.1914], ["Sb", "4i", 0.1068, 0, 0.9535], ["Sb", "4i", 0.3453, 0, 0.6989], ["Sb", "4i", 0.4162, 0, 0.3673]], "relaxed_in": "r²SCAN+rVV10", "starting_structure": "a calculated one, made by putting other elements into a structure from the Materials Project or the Crystallography Open Database and relaxing it with the learned potential PET-OMat"}, "ground_state": {"method": "r²SCAN+rVV10", "program": "our DFT code", "energy_above_hull_meV_per_atom": 0, "magnetic_order": "none"}, "notes_on_the_results": {"notes": ["The remaining notes are on the crystal's structure and ground state.", "In r²SCAN+rVV10, a gap as narrow as this crystal's is often half the real one, or less."]}, "run_times": {"this_property": ["Our DFT code, r²SCAN DFPT permittivity and Born charges with their ground state (14 atoms, 80 k-points, 135-point k-mesh for the density and further k-points of its own for the field's response): 5.0 min on 16 vCPUs (Intel Xeon).", "pydefect, image-charge correction: 2 s on 4 vCPUs (AMD EPYC).", "Its runs, timed or not, include those on its reference."]}}